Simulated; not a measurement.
{"formula": "BaSrPdAl", "space_group": "R3m", "property": "electric field gradients and quadrupole couplings", "method": {"name": "r²SCAN+rVV10", "program": "our DFT code", "known_error": "In our tests on 74 crystals, none a known magnet or with a U, 83 quadrupole couplings lay typically 10% from the measured ones, but small ones can be far off, and in four salts with nearly degenerate d orbitals Fe's Mössbauer splittings were mostly 1.6 to 3 times too large."}, "notes": ["The gradients are for atoms at rest. Vzz is the tensor's principal value of largest size. A coupling is the size of eQVzz/h, for the isotope's tabulated quadrupole moment Q (Stone, IAEA, INDC(NDS)-0833, 2021).", "The gradient at Pd is what is left of large parts that cancel. In our repeats of gradients over 0.3 × 10²¹ V/m² that passed our other checks, our DFT code's and VASP's sizes differed by over a quarter at 3 of 36 sites of Pd and 12 of 55 of Pt.", "The gradients are those of the magnetic state, whose order, uneven filling of the orbitals or slight distortion can give a site a gradient or an asymmetry that the structure's symmetry forbids. Where it makes a site's atoms differ, the largest is given. An NQR line leaves out the hyperfine field of that order, which would split it."], "caution": "Some of these results are doubtful; see the notes after them.", "values": {"sites": {"Ba": {"Vzz_1e21_V_per_m2": -7.04, "asymmetry": 0.0, "isotope": "137Ba", "quadrupole_coupling_size_MHz": 40.1, "highest_NQR_line_MHz": 20.1}, "Sr": {"Vzz_1e21_V_per_m2": -0.73, "asymmetry": 0.0, "isotope": "87Sr", "quadrupole_coupling_size_MHz": 5.36, "highest_NQR_line_MHz": 0.893}, "Pd": {"Vzz_1e21_V_per_m2": 4.62, "asymmetry": 0.0, "isotope": "105Pd", "quadrupole_coupling_size_MHz": 73.8, "highest_NQR_line_MHz": 22.1}, "Al": {"Vzz_1e21_V_per_m2": 1.93, "asymmetry": 0.0, "Vzz_axis": "along c", "isotope": "27Al", "quadrupole_coupling_size_MHz": 6.85, "highest_NQR_line_MHz": 2.06}}}, "structure": {"cell": {"a": 4.41, "c": 25.624}, "sites": [["Ba", "3a", 0, 0, 0], ["Sr", "3a", 0, 0, 0.1744], ["Pd", "3a", 0, 0, 0.7581], ["Al", "3a", 0, 0, 0.4239]], "relaxed_in": "r²SCAN+rVV10", "starting_structure": "a calculated one from the Alexandria database"}, "ground_state": {"method": "r²SCAN+rVV10", "program": "our DFT code", "energy_above_hull_meV_per_atom": 52, "magnetic_order": "ferromagnetic", "kind_of_order_is_decided_in_this_method": false}, "notes_on_the_results": {"notes": ["By Löwdin's projections, Al's p orbital along the axis of Vzz holds 0.77 electrons, and the two across it 0.72 each on average. These counts move charge from anions to cations, so they compare only between sites with like neighbours, and to about 0.03 electron. In our tests an imbalance of under 0.2 electron followed the gradient poorly.", "At Ba, Sr and Pd, a coarser mesh of k-points may change the gradient by up to a quarter, or by 0.04 × 10²¹ V/m² where it is small.", "The remaining notes are on the crystal's structure and ground state.", "The magnetic order is undecided, since no order with opposed spins was tried. DFT often gives a metal weak moments that the real one lacks, so this one's may not be real."]}, "run_times": {"this_property": ["Our DFT code, r²SCAN+rVV10 single point with electric field gradients, 2 runs (4 atoms, spin-polarised): 96 s (3,200 k-points) and 2.8 min (8,000 k-points) on 16 vCPUs.", "Our DFT code, r²SCAN+rVV10 single point (4 atoms, 1,728 k-points, spin-polarised): 52 s on 16 vCPUs (AMD EPYC).", "Together these used 83 vCPU-minutes."]}}